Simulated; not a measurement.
{"formula": "Sc2Mg3Zr", "space_group": "P4/mmm", "property": "relaxed structure and formation energy", "method": {"name": "r²SCAN", "program": "dft", "known_error": "On alloys and other crystals with few anions or none in our tests, it missed measured formation enthalpies by 0.05 eV per atom and volumes by 1.5% on average. Its competing phases and elements may have used any of our builds. Put on one zero, their energies agreed within 0.13 meV per atom in nine of ten, but about one magnetic run in fifty ended in another state."}, "notes": ["A learned potential took the relaxation's first steps, and DFT finished it. No distortion of lower symmetry was looked for, except any that an order of spins or orbitals brings, so the crystal may be unstable against one.", "The hull is built from a list of measured and predicted phases of these elements, in the same method. Most of those were relaxed by a learned potential and then loosely by DFT, which in a few left the potential's cell as it was.", "In our tests the cohesive energies of 22 transition metals missed by 0.4 eV per atom on average, and a compound carries its elements' errors in proportion.", "The states at the Fermi level are averaged over about 0.1 eV.", "A label such as Mg1 counts that element's sites, in the structure's order.", "The formation energy is relative to hcp Sc (ferromagnetic in r²SCAN, unlike the real metal; the moments lower that metal by about 40 meV per Sc atom), hcp Mg and ω-Zr (lower in r²SCAN than its usual form).", "Our list of phases has no other structure of this formula, so none was compared."], "caution": "Some of these results are doubtful; see the notes after them.", "structure": {"cell": {"a": 3.531, "c": 10.948}, "sites": [["Sc", "2g", 0, 0, 0.1736], ["Mg", "1c", 0.5, 0.5, 0], ["Mg", "2h", 0.5, 0.5, 0.3373], ["Zr", "1b", 0, 0, 0.5]], "relaxed_in": "r²SCAN", "before_relaxation": {"source": "a calculated one from the Alexandria database", "space_group": "P4/mmm", "cell": {"a": 3.521, "c": 11.009}, "sites": [["Sc", "2g", 0, 0, 0.1743], ["Mg", "1c", 0.5, 0.5, 0], ["Mg", "2h", 0.5, 0.5, 0.3373], ["Zr", "1b", 0, 0, 0.5]]}}, "values": {"formation_energy_eV_per_atom": 0.003, "energy_above_hull_meV_per_atom": 54, "cohesive_energy_eV_per_atom": 3.14, "band_gap_eV": 0.0, "states_at_fermi_level_per_eV_per_atom": 0.76, "unenhanced_sommerfeld_coefficient_mJ_per_K2_per_mol_of_atoms": 1.78, "density_g_per_cm3": 3.09, "volume_Å3_per_atom": 22.76, "magnetic_order": "ferromagnetic", "kind_of_order_is_decided_in_this_method": false, "net_moment_μB_per_formula_unit": 0.26, "dimensions_of_bonding": 3, "is_polar": false, "nearest_neighbours_Å": {"Mg–Zr": 3.07, "Sc–Mg": 3.07}, "neighbours": {"Sc": "8 Mg (4 at 3.07 and 4 at 3.14 Å), 4 Sc at 3.53 Å and 1 Zr at 3.57 Å", "Mg1": "8 Sc at 3.14 Å and 4 Mg at 3.53 Å", "Mg2": "4 Zr at 3.07 Å, 4 Sc at 3.07 Å and 5 Mg (4 at 3.53 and 1 at 3.56 Å)", "Zr": "8 Mg at 3.07 Å, 4 Zr at 3.53 Å and 2 Sc at 3.57 Å"}, "lowest_mixture_of_other_formulas": [{"formula": "ScMg2Zr", "space_group": "P4mm", "share_of_atoms": 0.667, "formation_energy_eV_per_atom": -0.057, "structure_is_from": "Alexandria"}, {"formula": "ScMg", "space_group": "Pm-3m", "share_of_atoms": 0.333, "formation_energy_eV_per_atom": -0.039, "structure_is_from": "the Materials Project"}], "energy_above_that_mixture_meV_per_atom": 54}, "notes_on_the_results": {"notes": ["The magnetic order is undecided, since the lowest states are too close to rank with confidence. DFT often gives a metal weak moments that the real one lacks, so this one's may not be real."]}, "run_times": {"relaxation_and_ground_state": ["The learned potential PET-MAD, first guess at the structure, which DFT may not use (6 atoms): 14 s on 4 vCPUs (Intel Xeon).", "r²SCAN single point, 11 runs: from 7 s (6 atoms, 256 k-points, light settings) to 28 s (12 atoms, 128 k-points, spin-polarised, light settings) on 4 vCPUs (AMD EPYC), summing to 3.2 min.", "r²SCAN relaxation (6 atoms, 288 k-points, spin-polarised, 5 steps): 10 s on 16 vCPUs (AMD EPYC).", "r²SCAN single point with band energies (6 atoms, 600 k-points, bands at 170 k-points, spin-polarised): 15 s on 16 vCPUs (AMD EPYC).", "Together these used 20 vCPU-minutes."]}}